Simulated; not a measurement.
{"formula": "CsH2TeCl8", "space_group": "P-1", "property": "plasma frequency and Fermi velocity", "method": {"name": "r²SCAN+rVV10", "program": "The DFT code and BoltzTraP2 26.3.1", "known_error": "In our tests on 28 metals, its plasma frequencies missed the measured ones by 13% in the median and were mostly too high, most of all in the magnets Fe and FeSn, at 1.7 and 2.6 times the measured."}, "notes": ["BoltzTraP2 interpolated the bands from 1058 irreducible k-points. The sums over the Fermi surface are at 300 K, without spin–orbit coupling. The plasma frequency is Drude's, unscreened. All electrons are taken to have one mean free path λ, which isn't calculated. Correlations that make electrons heavier are left out."], "caution": "The crystal's structure or ground state is in some doubt; see the notes after the results.", "values": {"plasma_frequency_eV": 0.74, "rms_fermi_velocity_1e5_m_per_s": 0.8, "resistivity_times_mean_free_path_1e-16_ohm_m2": 75.7, "lowest_plasma_frequency_eV": 0.28, "highest_plasma_frequency_eV": 0.95, "resistivity_times_mean_free_path_along_best_axis_1e-16_ohm_m2": 48.0, "resistivity_times_mean_free_path_along_worst_axis_1e-16_ohm_m2": 419}, "structure": {"cell": {"a": 6.29, "b": 6.414, "c": 8.906, "alpha": 60.53, "beta": 91.04, "gamma": 81.47}, "sites": [["Cs", "1a", 0, 0, 0], ["H", "2i", 0.6061, 0.5414, 0.2716], ["Te", "1b", 0, 0, 0.5], ["Cl", "2i", 0.1032, 0.3151, 0.2264], ["Cl", "2i", 0.311, 0.0149, 0.6607], ["Cl", "2i", 0.223, 0.6842, 0.4578], ["Cl", "2i", 0.4538, 0.3259, 0.894]], "relaxed_in": "r²SCAN+rVV10", "starting_structure": "a calculated one from the Alexandria database"}, "ground_state": {"method": "r²SCAN+rVV10", "program": "dft", "energy_above_hull_meV_per_atom": 31, "magnetic_order": "none"}, "notes_on_the_results": {"notes": ["The plasma frequency is 0.95 eV at 15° from the normal to the ab plane, 0.80 at 5° from [1−10] and 0.28 at 15° from [110], with a root mean square of 0.74. On their own k-mesh, these sums have 0.84 states per eV and atom at the Fermi level.", "The resistivity times λ is 48.0 × 10⁻¹⁶ Ω m² at 16° from the normal to the ab plane, 60.9 at 6° from [1−10] and 419 at 15° from [110], with a harmonic mean of 75.7.", "The remaining notes are on the crystal's structure and ground state.", "The crystal's relaxation moved far from the starting structure.", "The crystal's strongest bonds, judged by their lengths, formed layers before its relaxation, and now form a three-dimensional network.", "The ground state's Fermi level lies about 0.2 eV above a gap of about 0.9 eV, with 1 electron between them for every 12 atoms, and about 0.1 eV below a gap of about 3.2 eV, with 1 hole between them for every 12 atoms.", "By the formula's charges, its Te has a partly filled s shell, so in the real crystal those ions may split into two valences and open a gap. In our tests BaBiO₃, SrBiO₃ and BiO₂ were metals with one Bi site, but had gaps in lower forms with two."]}, "run_times": {"this_property": ["r²SCAN+rVV10 single point with band energies, 5 runs (12 atoms, 168 k-points): from 17 s (bands at 320 k-points) to 37 s (bands at 1,058 k-points) on 16 vCPUs (Intel Xeon), summing to 2.2 min.", "BoltzTraP2, band interpolation and Boltzmann transport, 3 runs (12 atoms, 1 band): from 2 s (136 irreducible k-points) to 4 s (1,058 irreducible k-points) on 4 vCPUs (AMD EPYC), summing to 9 s.", "Together these used 36 vCPU-minutes."]}}